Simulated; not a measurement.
{"material": "amorphous SiO₂/largely crystalline HfO₂ with an oxide layer of 75% B and 25% Ce", "family": "dipole layers between amorphous silica and largely crystalline hafnia", "design": {"dopant": "B", "codopant": "Ce", "share": 25}, "added_cations_1e14_per_cm2": {"B": 5.44, "Ce": 1.81}, "method": "Learned potentials made this structure. NEP89 quenched the two films, and PET-MAD relaxed them, and then, with every mass set to 25 u, melted the middle of the stack at 5000 K, held it at 3200 K for 4.5 ps, cooled it to 1400 K in 9 ps and then to 100 K, and relaxed it. r²SCAN at 500 eV (PAW, Γ point, dipole correction) then relaxed it for up to 12 steps, towards 0.12 eV/Å. Atoms tagged 0 stayed where the potentials put them, and those tagged 2 moved as one body. The undoped stacks' and crystalline oxides' values were calculated beforehand in the DFT code, with the same PAW files. A threshold shift is the vacuum step of a blank, which is the same stack with a layer of HfO₂, less this stack's.", "check_against_measurements": "This method missed its check: for six elements, differences between mean shifts were 0.32 V off, where 0.25 was allowed and predicting no change gives 0.44. That supports a large change's direction, and not its size. The other quantities are unchecked. No measured shift was compared for B. No measured shift was compared for Ce.", "limits": "There is no silicon channel, gate metal or fixed charge, and the layer was put at the interface by hand. The potentials have no explicit long-range electrostatics. PET-MAD's energies favour large dipoles more than r²SCAN's do, so it probably exaggerates differences between layers. The slab's free faces can set its gap. The melt's height is fixed by an assumed volume for each oxide, which the added thickness mostly repeats.", "note": "This is one small glass. Its step scatters from glass to glass by 0.6 to 1.2 V, depending on the layer, so only the mean of many is a prediction. A state's shares are as the DFT code divides it among the atoms, and another division would give other shares.", "zero_of_the_shifts": "The blank only adds HfO₂ to HfO₂, which should shift nothing, yet its vacuum step lies 0.26 ± 0.05 V from that of the stack with no layer, for an unknown cause. So the zero of these shifts is unsure by about that much, and those from the blank were mostly more negative than the measured ones.", "threshold_shift_of_all_cells_V": {"mean": -0.508, "standard_error": 0.073, "cells": 122, "mean_from_the_stack_with_no_layer": -0.241}, "r2SCAN": {"vacuum_step_hafnia_less_silica_eV": -1.142, "slab_gap_eV": 1.313, "highest_filled_state_shares": {"O": 0.94, "Si": 0.0, "Hf": 0.06, "B": 0.0, "Ce": 0.0}, "lowest_empty_state_shares": {"O": 0.04, "Si": 0.0, "Hf": 0.0, "B": 0.0, "Ce": 0.96}, "threshold_shift_V": -0.485, "largest_force_left_eV_per_angstrom": 0.051, "dopants": {"B": {"effective_coordination_number": 3.1, "oxygen_bond_angstrom": 1.38, "share_of_its_oxygens_on_Si": 0.31, "share_of_its_oxygens_on_Hf": 0.44}, "Ce": {"effective_coordination_number": 4.53, "oxygen_bond_angstrom": 2.217, "share_of_its_oxygens_on_Si": 0.33, "share_of_its_oxygens_on_Hf": 0.33}}, "Si_O_Si_bridges": 42, "oxygens_on_one_Si": 12, "O_O_bonds": 0}, "structure_from_the_learned_potentials": {"cell_angstrom": [10.5, 10.5, 29.0], "elements": "O O O Si O Si Si Si O O O O O O Si O Si Si O O O O O O Si O Si O O Si Si Si O Si O O O Si Si O O O O O O O O Si O O O Si O Si O O O O O O Si O Si O Si O Si O Si O Si O O O O O O O Hf O O O O O O Hf Hf Hf O Hf O Hf O O Hf O O O O O O O O O O Hf O O Hf O O O O Hf O Hf Hf O O O O Hf O Hf O O Hf O O O Hf Hf O O Hf Hf Hf Hf O Hf Hf O O Hf O O B B Ce O O O Ce O B B O O B O O O O B O", "tags": "101000111111111001111000110001010101111100111011101011100000001001110000112112112122122211111222121211211222112211112222212112211111212222212221111111111111111111111", "positions_angstrom": [[4.414, 6.106, 10.835], [4.009, 0.845, 5.943], [5.221, 9.331, 18.597], [4.506, 9.771, 6.058], [3.148, 3.468, 6.41], [2.521, 4.906, 7.006], [1.15, 3.52, 11.567], [8.096, 1.887, 9.792], [4.577, 8.448, 12.068], [9.585, 2.916, 14.579], [6.19, 0.075, 12.353], [1.112, 7.152, 13.051], [0.367, 4.34, 10.448], [10.106, 5.198, 13.968], [3.507, 1.882, 11.463], [4.399, 2.02, 8.303], [7.486, 9.611, 6.249], [5.283, 2.937, 9.324], [3.326, 2.058, 13.074], [8.046, 0.705, 10.911], [6.717, 7.239, 11.432], [7.993, 0.663, 6.108], [10.472, 0.589, 6.492], [8.596, 8.468, 5.835], [5.24, 6.94, 12.029], [8.734, 5.851, 10.595], [9.773, 7.464, 6.391], [3.448, 8.718, 5.346], [9.188, 4.302, 8.52], [9.676, 9.52, 15.213], [3.411, 1.947, 7.005], [9.308, 4.465, 10.087], [0.634, 7.739, 5.501], [6.961, 9.374, 16.271], [2.069, 1.305, 7.663], [10.41, 9.419, 13.714], [1.813, 4.615, 12.554], [8.255, 7.298, 11.093], [0.048, 8.254, 12.519], [0.182, 2.565, 12.484], [2.666, 6.396, 6.298], [0.243, 10.16, 8.888], [8.632, 8.396, 9.935], [2.162, 2.501, 10.824], [9.034, 7.677, 12.456], [9.349, 5.873, 6.318], [5.74, 9.781, 9.982], [1.138, 5.648, 13.66], [0.435, 8.545, 10.904], [8.902, 1.745, 8.386], [3.746, 0.305, 11.284], [9.834, 4.478, 7.031], [5.626, 4.533, 9.066], [5.063, 9.854, 11.437], [8.527, 3.187, 10.666], [1.863, 9.152, 7.187], [10.144, 7.732, 7.967], [6.03, 9.548, 5.476], [9.42, 3.087, 6.226], [0.948, 4.583, 7.18], [9.185, 1.55, 6.786], [3.348, 5.159, 8.364], [4.725, 5.904, 9.241], [7.209, 9.273, 7.812], [2.166, 7.961, 6.072], [6.63, 2.117, 9.226], [10.152, 8.7, 9.399], [2.847, 5.302, 17.685], [1.078, 0.036, 7.548], [4.611, 9.432, 7.655], [5.838, 8.989, 8.61], [5.655, 7.423, 8.998], [4.92, 4.383, 16.125], [6.185, 8.025, 15.872], [1.774, 4.342, 23.601], [10.382, 4.449, 16.23], [8.641, 2.624, 17.737], [4.212, 0.833, 23.651], [10.028, 1.055, 18.04], [5.884, 5.891, 17.922], [1.809, 2.596, 21.644], [7.874, 9.098, 17.611], [1.772, 0.842, 23.598], [7.025, 7.837, 23.602], [5.758, 2.645, 14.704], [5.65, 4.336, 22.128], [0.402, 4.339, 22.126], [8.318, 6.085, 23.226], [0.658, 4.361, 19.935], [7.278, 2.517, 19.453], [3.387, 7.887, 19.362], [2.005, 6.08, 19.5], [5.92, 4.321, 20.001], [4.215, 4.335, 23.652], [5.65, 0.834, 22.129], [9.463, 0.838, 23.654], [2.066, 5.415, 14.957], [1.811, 9.587, 21.644], [0.698, 0.998, 19.873], [9.466, 4.337, 23.651], [3.423, 2.894, 15.255], [0.826, 7.846, 19.947], [9.782, 2.59, 21.836], [3.273, 0.94, 19.907], [0.508, 6.164, 18.137], [8.316, 9.585, 23.227], [9.786, 9.59, 21.838], [4.533, 2.585, 21.838], [7.192, 9.565, 19.51], [3.258, 4.372, 19.913], [7.06, 6.088, 21.642], [9.784, 6.088, 21.832], [0.188, 9.633, 18.279], [4.656, 4.303, 18.34], [5.745, 7.668, 20.005], [9.791, 4.434, 18.252], [8.315, 2.587, 23.228], [4.535, 9.584, 21.836], [7.061, 9.582, 21.645], [7.025, 4.339, 23.598], [1.774, 7.836, 23.595], [4.48, 0.83, 18.266], [1.811, 6.084, 21.639], [9.762, 7.792, 18.117], [5.409, 6.233, 13.468], [4.535, 6.085, 21.835], [0.399, 0.841, 22.128], [5.969, 0.832, 19.95], [8.445, 0.696, 19.36], [8.381, 4.294, 19.709], [1.941, 4.097, 16.402], [2.117, 2.65, 19.572], [9.466, 7.835, 23.648], [8.364, 7.853, 19.722], [0.402, 7.836, 22.123], [5.653, 7.834, 22.128], [3.066, 6.084, 23.224], [3.065, 2.586, 23.227], [4.215, 7.834, 23.652], [7.218, 6.031, 19.45], [3.066, 9.584, 23.226], [7.058, 2.585, 21.645], [7.022, 0.836, 23.598], [1.906, 9.716, 19.412], [0.787, 2.776, 17.903], [6.179, 0.286, 16.521], [4.701, 8.246, 19.262], [0.172, 2.598, 13.826], [7.664, 1.819, 15.234], [7.934, 1.347, 13.219], [5.844, 2.588, 18.064], [8.014, 9.716, 15.027], [6.427, 5.975, 15.482], [4.706, 2.767, 10.845], [7.4, 0.707, 12.146], [2.707, 2.416, 14.182], [2.871, 10.252, 17.756], [1.372, 2.466, 14.555], [9.532, 4.435, 15.034], [9.947, 8.214, 16.109], [8.11, 4.622, 15.282], [3.342, 2.65, 17.867], [9.888, 0.465, 16.038], [4.785, 3.29, 15.336], [8.525, 6.059, 17.847]]}, "structure_after_r2SCAN": {"cell_angstrom": [10.5, 10.5, 29.0], "elements": "O O O Si O Si Si Si O O O O O O Si O Si Si O O O O O O Si O Si O O Si Si Si O Si O O O Si Si O O O O O O O O Si O O O Si O Si O O O O O O Si O Si O Si O Si O Si O Si O O O O O O O Hf O O O O O O Hf Hf Hf O Hf O Hf O O Hf O O O O O O O O O O Hf O O Hf O O O O Hf O Hf Hf O O O O Hf O Hf O O Hf O O O Hf Hf O O Hf Hf Hf Hf O Hf Hf O O Hf O O B B Ce O O O Ce O B B O O B O O O O B O", "tags": "101000111111111001111000110001010101111100111011101011100000001001110000112112112122122211111222121211211222112211112222212112211111212222212221111111111111111111111", "positions_angstrom": [[4.481, 6.117, 10.811], [4.009, 0.845, 5.943], [5.582, 9.458, 18.247], [4.506, 9.771, 6.058], [3.148, 3.468, 6.41], [2.521, 4.906, 7.006], [1.281, 3.552, 11.365], [8.099, 1.907, 9.772], [4.567, 8.492, 12.003], [9.779, 2.968, 14.346], [6.148, 0.158, 12.325], [1.352, 7.191, 12.807], [0.366, 4.443, 10.417], [10.357, 5.201, 13.635], [3.539, 1.883, 11.242], [4.399, 2.02, 8.303], [7.486, 9.611, 6.249], [5.314, 2.983, 9.255], [3.334, 1.954, 12.847], [7.996, 0.697, 10.843], [6.783, 7.394, 11.48], [7.993, 0.663, 6.108], [10.472, 0.589, 6.492], [8.596, 8.468, 5.835], [5.281, 7.012, 11.963], [8.632, 5.841, 10.575], [9.773, 7.464, 6.391], [3.448, 8.718, 5.346], [9.188, 4.302, 8.52], [9.962, 9.626, 14.898], [3.411, 1.947, 7.005], [9.294, 4.484, 10.087], [0.634, 7.739, 5.501], [7.25, 9.484, 15.914], [2.069, 1.305, 7.663], [10.674, 9.51, 13.402], [2.066, 4.613, 12.304], [8.312, 7.33, 11.085], [0.233, 8.253, 12.333], [0.423, 2.534, 12.316], [2.666, 6.396, 6.298], [0.243, 10.16, 8.888], [8.674, 8.428, 9.937], [2.245, 2.553, 10.536], [9.219, 7.648, 12.39], [9.349, 5.873, 6.318], [5.83, 9.782, 9.971], [1.388, 5.683, 13.367], [0.562, 8.459, 10.726], [8.902, 1.745, 8.386], [3.763, 0.309, 11.037], [9.834, 4.478, 7.031], [5.651, 4.572, 8.979], [5.07, 9.895, 11.374], [8.572, 3.175, 10.674], [1.863, 9.152, 7.187], [10.144, 7.732, 7.967], [6.03, 9.548, 5.476], [9.42, 3.087, 6.226], [0.948, 4.583, 7.18], [9.185, 1.55, 6.786], [3.348, 5.159, 8.364], [4.741, 5.919, 9.211], [7.209, 9.273, 7.812], [2.166, 7.961, 6.072], [6.67, 2.193, 9.149], [10.173, 8.693, 9.346], [3.24, 5.438, 17.337], [1.078, 0.036, 7.548], [4.611, 9.432, 7.655], [5.838, 8.989, 8.61], [5.655, 7.423, 8.998], [5.179, 4.517, 15.767], [6.4, 8.192, 15.501], [2.179, 4.454, 23.203], [10.665, 4.549, 15.895], [9.017, 2.737, 17.384], [4.618, 0.945, 23.253], [10.419, 1.159, 17.677], [6.252, 6.011, 17.528], [2.214, 2.707, 21.247], [8.171, 9.164, 17.232], [2.178, 0.954, 23.2], [7.43, 7.948, 23.204], [5.974, 2.811, 14.313], [6.055, 4.448, 21.73], [0.807, 4.451, 21.728], [8.723, 6.197, 22.828], [1.053, 4.477, 19.551], [7.654, 2.634, 19.058], [3.77, 7.997, 18.979], [2.391, 6.192, 19.114], [6.307, 4.425, 19.594], [4.62, 4.447, 23.254], [6.055, 0.946, 21.731], [9.868, 0.95, 23.256], [2.334, 5.542, 14.655], [2.216, 9.699, 21.246], [1.09, 1.109, 19.483], [9.871, 4.449, 23.254], [3.658, 3.07, 14.894], [1.213, 7.947, 19.546], [10.186, 2.702, 21.438], [3.662, 1.027, 19.507], [0.897, 6.256, 17.734], [8.722, 9.697, 22.829], [10.192, 9.702, 21.44], [4.938, 2.697, 21.44], [7.571, 9.681, 19.128], [3.653, 4.468, 19.541], [7.465, 6.199, 21.245], [10.19, 6.199, 21.434], [0.571, 9.741, 17.904], [5.025, 4.407, 17.966], [6.128, 7.765, 19.602], [10.154, 4.548, 17.912], [8.72, 2.699, 22.831], [4.94, 9.696, 21.438], [7.466, 9.693, 21.247], [7.43, 4.451, 23.201], [2.18, 7.948, 23.197], [4.852, 0.938, 17.849], [2.216, 6.196, 21.242], [10.153, 7.892, 17.755], [5.465, 6.271, 13.381], [4.94, 6.197, 21.438], [0.804, 0.952, 21.73], [6.358, 0.972, 19.54], [8.823, 0.792, 18.95], [8.755, 4.412, 19.352], [2.249, 4.251, 16.096], [2.511, 2.748, 19.199], [9.872, 7.947, 23.25], [8.755, 7.979, 19.353], [0.807, 7.948, 21.726], [6.058, 7.946, 21.731], [3.471, 6.196, 22.826], [3.47, 2.698, 22.829], [4.62, 7.946, 23.254], [7.604, 6.157, 19.075], [3.471, 9.695, 22.828], [7.464, 2.697, 21.248], [7.427, 0.948, 23.201], [2.305, 9.819, 19.007], [1.166, 2.896, 17.541], [6.475, 0.4, 16.203], [5.078, 8.357, 18.881], [0.385, 2.617, 13.652], [7.843, 2.048, 15.07], [7.975, 1.408, 13.102], [6.267, 2.723, 17.604], [8.314, 9.79, 14.699], [6.69, 6.12, 15.221], [4.771, 2.814, 10.782], [7.372, 0.75, 12.082], [2.862, 2.471, 13.949], [3.243, 10.371, 17.344], [1.563, 2.551, 14.412], [9.782, 4.5, 14.743], [10.278, 8.307, 15.759], [8.37, 4.712, 15.006], [3.736, 2.764, 17.494], [10.204, 0.554, 15.708], [5.016, 3.461, 14.939], [8.901, 6.18, 17.498]]}, "run_times": ["melt and quench of 2 cells with the learned potential PET-MAD, 64 runs (165 atoms): 2,127 to 4,550 s each on 4 vCPUs (AMD EPYC, Intel Xeon).", "r²SCAN relaxation, 126 runs (165 atoms): 375 to 9,217 s each on 16 vCPUs (AMD EPYC, Intel Xeon).", "HSE06 single point, 3 runs (165 atoms): 893 to 955 s each on 16 vCPUs (Intel Xeon).", "r²SCAN relaxation, with no result as it passed its time limit: 21,604 s on 16 vCPUs (Intel Xeon)."]}